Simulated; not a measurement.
{"formula": "Ba3Te2Se", "space_group": "P-3m1", "property": "Seebeck coefficient against doping and temperature", "of": {"carriers": "holes"}, "method": {"name": "Boltzmann equation at a constant relaxation time, on r²SCAN's bands with spin–orbit coupling and without rVV10", "program": "The DFT code and BoltzTraP2 26.3.1", "known_error": "In our only tests with gaps over 1 eV in r²SCAN, on three oxides and TiCoSb, whose gaps reach 2.2 eV, it fell short of all 14 measured coefficients, typically by a third. Our checks add no k-points between the lines that a note describes, so a value can occasionally be off by several times what they show, above all where many bands cross near an edge, as in a supercell."}, "notes": ["Each mass is that of one parabolic band with as many holes and the same conductivity or Seebeck coefficient.", "The values without an axis are for grains of all orientations side by side.", "While one sign of carrier conducts, the coefficient depends on how the relaxation time changes with energy, and not on its length. The second set of values has scattering in proportion to the density of states, which in doped crystals missed measurements by more, nearly always falling short, and sometimes had the wrong sign.", "Doping only moves the Fermi level in the static crystal's bands, which is crude at 10²¹ per cm³. Phonon drag and polarons are left out, and whether the crystal can be so doped or so heated isn't calculated.", "The remaining notes are on the crystal's structure and ground state.", "The gap in r²SCAN+rVV10 is typically 20 to 30% too narrow, by our tests.", "With spin–orbit coupling a gap in r²SCAN+rVV10 is usually too narrow, so it needn't be nearer the real one than the gap without."], "values": {"net_doping_per_cm3": [1e+18, 1e+19, 1e+20, 1e+21], "seebeck_coefficient_microvolt_per_K": {"300 K": [444, 257, 122, 40], "600 K": [579, 384, 206, 84], "900 K": [656, 458, 269, 119]}, "seebeck_coefficient_with_scattering_by_density_of_states_microvolt_per_K": {"300 K": [354, 168, 49, -2], "600 K": [474, 280, 113, 11], "900 K": [549, 353, 169, 34]}, "seebeck_coefficient_by_axis_microvolt_per_K": {"a": {"300 K": [440, 254, 122, 41], "600 K": [581, 386, 210, 89], "900 K": [661, 464, 276, 125]}, "c": {"300 K": [456, 269, 123, 35], "600 K": [574, 377, 194, 68], "900 K": [638, 440, 249, 95]}}, "conductivity_over_relaxation_time_1e18_per_ohm_m_s": {"300 K": [0.042, 0.41, 3.5, 23], "600 K": [0.034, 0.33, 3.1, 21], "900 K": [0.027, 0.27, 2.6, 19]}, "conductivity_over_relaxation_time_by_axis_1e18_per_ohm_m_s": {"a": {"300 K": [0.049, 0.46, 3.8, 27], "600 K": [0.038, 0.37, 3.5, 26], "900 K": [0.031, 0.31, 3.0, 23]}, "c": {"300 K": [0.03, 0.3, 2.8, 13], "600 K": [0.025, 0.25, 2.3, 13], "900 K": [0.019, 0.19, 1.8, 11]}}, "undoped_seebeck_coefficient_microvolt_per_K": {"900 K": -486}, "undoped_seebeck_coefficient_with_scattering_by_density_of_states_microvolt_per_K": {"900 K": -484}, "undoped_seebeck_coefficient_by_axis_microvolt_per_K": {"a": {"900 K": -418}, "c": {"900 K": -645}}, "undoped_conductivity_over_relaxation_time_1e18_per_ohm_m_s": {"900 K": 0.00017}, "undoped_conductivity_over_relaxation_time_by_axis_1e18_per_ohm_m_s": {"a": {"900 K": 0.00018}, "c": {"900 K": 0.00015}}, "undoped_carriers_of_each_sign_per_cm3": {"900 K": 1800000000000000.0}, "fermi_level_below_the_valence_band_top_eV": {"300 K": [-0.06, 0.0, 0.1, 0.29], "600 K": [-0.2, -0.08, 0.06, 0.27], "900 K": [-0.38, -0.2, -0.01, 0.24]}, "conductivity_mass_in_electron_masses": {"300 K": [0.66, 0.69, 0.81, 1.2], "600 K": [0.84, 0.85, 0.92, 1.3], "900 K": [1.0, 1.0, 1.1, 1.5]}, "seebeck_mass_in_electron_masses": {"300 K": [0.68, 0.72, 1.0, 1.3], "600 K": [0.97, 0.99, 1.1, 1.5], "900 K": [1.2, 1.2, 1.2, 1.5]}, "highest_power_factor_over_relaxation_time_1e10_W_per_m_K2_s": {"300 K": 5.5, "600 K": 16, "900 K": 28}, "doping_at_that_power_factor_per_cm3": {"300 K": 2e+20, "600 K": 4e+20, "900 K": 7e+20}, "seebeck_coefficient_at_that_power_factor_microvolt_per_K": {"300 K": 98, "600 K": 126, "900 K": 138}, "with_a_coefficient_of_at_least_100_microvolt_per_K": {"highest_power_factor_over_relaxation_time_1e10_W_per_m_K2_s": {"300 K": 5.5}, "doping_at_that_power_factor_per_cm3": {"300 K": 2e+20}, "seebeck_coefficient_at_that_power_factor_microvolt_per_K": {"300 K": 100}}, "gap_of_these_bands_eV": 1.74}, "structure": {"cell": {"a": 4.859, "c": 11.935}, "sites": [["Ba", "1a", 0, 0, 0], ["Ba", "2d", "1/3", "2/3", 0.3464], ["Te", "2d", "1/3", "2/3", 0.8269], ["Se", "1b", 0, 0, 0.5]], "relaxed_in": "r²SCAN+rVV10", "starting_structure": "a calculated one from the Open Quantum Materials Database"}, "ground_state": {"method": "r²SCAN+rVV10", "program": "dft", "energy_above_hull_meV_per_atom": 11, "magnetic_order": "none"}, "notes_on_the_results": {"notes": ["The bands have a gap of 1.74 eV, against a gap of 1.98 eV without spin–orbit coupling.", "Within 0.3 eV of their top, the valence bands have maxima at Γ (one valley) and at Γ (one valley, 0.09 eV lower).", "The sums count the calculated bands' states within 1.2 eV of the band edges, with BoltzTraP2's limit on the Fermi function's argument (fd._FD_XMAX) set to 60. For the second set, our script finds the mean squared velocity at each energy in bins of 0.005 meV, on up to eight randomly shifted k-meshes.", "BoltzTraP2 interpolated the bands from 474 k-points that symmetry leaves distinct, and misses further points near the edges by about 1 meV. The crystal's lattice planes lie up to 11.9 Å apart, so each k-point near a band edge was put on a line of 12 across the zone, at right angles to those planes. As a check, the sums were repeated with lines of half as many, and with a Fourier series that is smoother from one line to the next, each time with other random shifts. That changes the given tables of Seebeck coefficients and conductivities by 2% or less, with a coefficient's size taken as at least 86 μV/K and at most 500.", "The undoped values hang on the gap, and the coefficient above all on the assumption that electrons and holes have the same relaxation time. At 900 K they hold only for a perfect crystal, since a real one's defects can outnumber so few carriers. At 300 and 600 K so few carriers cross the gap that they aren't given.", "The highest power factor is sought among the dopings of 10¹⁷ to 10²¹ per cm³ that give the coefficient the carriers' own sign, and leave the Fermi level within 0.5 eV of the gap. At 300 K its coefficient is under 100 μV/K in size, so the carriers' own conduction of heat would leave a poor thermoelectric."]}, "run_times": {"this_property": ["r²SCAN single point, 2 runs (6 atoms): 7 s (50 k-points) and 10 s (243 k-points) on 4 vCPUs (AMD EPYC).", "r²SCAN single point with band energies, 2 runs (6 atoms, 50 k-points): 10 s (bands at 20 k-points) and 14 s (bands at 52 k-points) on 4 vCPUs (AMD EPYC).", "r²SCAN+SOC single point with band energies, 3 runs (6 atoms, 50 k-points): from 9 s (bands at 31 k-points) to 24 s (bands at 116 k-points) on 16 vCPUs, summing to 49 s.", "r²SCAN+SOC single point with band energies, 2 runs (6 atoms, 50 k-points, bands at 145 k-points): 2.6 to 3.5 min each on 4 vCPUs (Intel Xeon).", "BoltzTraP2, band interpolation and Boltzmann transport, 3 runs (6 atoms, 7 bands): from 11 s to 13 s (both of those: 474 irreducible k-points) on 4 vCPUs (AMD EPYC), summing to 36 s.", "BoltzTraP2, band interpolation and search for valleys (6 atoms, 7 bands, 190 irreducible k-points): 2 s on 4 vCPUs (Intel Xeon).", "Together these used 43 vCPU-minutes."]}}